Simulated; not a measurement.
{"material": "amorphous Y₀.₆La₀.₄O₁.₅ on 4H-SiC", "family": "amorphous insulators on GaN and silicon carbide", "design": {"channel": "4H-SiC", "host": "Y", "guest": "La", "share": 0.4, "nitrogen": 0}, "what": "one periodic stack of amorphous Y₀.₆La₀.₄O₁.₅ and 4H-SiC(0001), with two interfaces", "formula": "La14Y22C120H24O66Si120", "method": "Quenched from the melt with the learned potential PET-MAD, and partly relaxed in r²SCAN with the channel's inner planes held. The barriers use this stack's line-up, HSE06 edges for the channel, and dielectric-dependent PBE0 edges for the vibrating glass. The channel is two mirrored halves, whose backs are capped with hydrogen and face each other across a gap.", "check_against_measurements": {"summary": "Barriers for holes were compared with 18 photoemission values from three groups, mostly of simple oxides on GaN. A change of insulator within one group's values was 0.63 eV off, against 1.03 eV for predicting no change, but among the metal oxides alone it was hardly better than predicting no change. Barriers for electrons failed the same check (1.6 eV off, no better than no change), and oxynitrides, the interface's own dipole and the other properties are unchecked.", "properties": {"barrier for holes": {"bar": "missed, with an error in a change of 0.63 eV, where 0.5 was allowed and predicting no change gives 1.03", "least_change_taken_as_resolved": "0.65 eV"}}, "failed": {"barrier for electrons": "an error in a change of 1.63 eV, against a bar of 0.50 and 1.60 for predicting no change"}}, "known_limit": "Against 12 measured cases on GaN and SiC, ten of this method's conduction edges were within about 0.8 eV, as often high as low. MgO's was about 3 eV too low, and that of an oxide of Al and Ti 1.5 eV too high. So a change in the barrier for electrons between insulators was no better than predicting none.", "caveats": ["By our own rule, a cell is partly crystallised if its cations' strongest Bragg peak is over half a perfect crystal's. Glassy ones have 0.15 to 0.4 of it, and some lie between.", "The hybrid's gaps of these glasses can miss those of real films by about 2 eV either way. Silica's is 9.9 eV against a measured 8.9 (Afanas'ev and Stesmans, 2000), and MgO's barriers on GaN are 2.3 eV for holes and 0.1 for electrons, against a measured 1.2 and 2.8 (Supardan and colleagues, 2019)."], "quench_ps": 13.8, "partly_crystallised": false, "strongest_bragg_peak_of_the_cations": 0.255, "barriers_ev": {"electrons": -0.695, "holes": 2.891}, "r2scan_gap_at_one_k_point_ev": 1.374, "largest_force_left_ev_angstrom": 0.287, "structure_from_learned_potential": {"lattice_angstrom": [[9.228, 5.328, 0.0], [-9.228, 5.328, 0.0], [0.0, 0.0, 46.752]], "sites_fractional": [["Si", 0.0151, 0.504, 0.5854], ["Si", 0.1665, 0.8312, 0.5872], ["Si", 0.9985, 0.9973, 0.5871], ["Si", 0.1659, 0.3285, 0.5849], ["Si", 0.3411, 0.6761, 0.5859], ["Si", 0.3344, 0.1669, 0.5869], ["Si", 0.5031, 0.5074, 0.5869], ["Si", 0.6709, 0.8411, 0.587], ["Si", 0.5088, 0.0049, 0.5858], ["Si", 0.6659, 0.3329, 0.5843], ["Si", 0.8391, 0.6662, 0.588], ["Si", 0.8364, 0.1725, 0.5868], ["C", 0.1732, 0.6718, 0.5719], ["C", 0.3365, 0.0011, 0.5739], ["C", 0.1679, 0.1632, 0.5727], ["C", 0.3342, 0.5021, 0.5733], ["C", 0.5062, 0.8385, 0.5721], ["C", 0.4992, 0.3366, 0.5731], ["C", 0.6721, 0.6714, 0.574], ["C", 0.8363, 0.0049, 0.5732], ["C", 0.6704, 0.1697, 0.5717], ["C", 0.8395, 0.5, 0.5736], ["C", 0.0015, 0.8327, 0.5732], ["C", 0.0031, 0.3335, 0.5719], ["Si", 0.1677, 0.6677, 0.5321], ["Si", 0.3335, 1.0, 0.5329], ["Si", 0.1668, 0.1655, 0.5324], ["Si", 0.3335, 0.5005, 0.5326], ["Si", 0.5011, 0.8342, 0.5322], ["Si", 0.4992, 0.3338, 0.5325], ["Si", 0.6679, 0.6678, 0.5331], ["Si", 0.8337, 0.0008, 0.5328], ["Si", 0.6674, 0.1668, 0.5319], ["Si", 0.8347, 0.5004, 0.5327], ["Si", 1.0, 0.833, 0.5328], ["Si", 0.0, 0.333, 0.532], ["C", 0.1667, 0.5, 0.519], ["C", 0.3333, 0.8333, 0.519], ["C", 0.1667, 1.0, 0.519], ["C", 0.3333, 0.3333, 0.519], ["C", 0.5, 0.6667, 0.519], ["C", 0.5, 0.1667, 0.519], ["C", 0.6667, 0.5, 0.519], ["C", 0.8333, 0.8333, 0.519], ["C", 0.6667, 1.0, 0.519], ["C", 0.8333, 0.3333, 0.519], ["C", 0.0, 0.6667, 0.519], ["C", 0.0, 0.1667, 0.519], ["Si", 0.1667, 0.5, 0.4785], ["Si", 0.3333, 0.8333, 0.4785], ["Si", 0.1667, 1.0, 0.4785], ["Si", 0.3333, 0.3333, 0.4785], ["Si", 0.5, 0.6667, 0.4785], ["Si", 0.5, 0.1667, 0.4785], ["Si", 0.6667, 0.5, 0.4785], ["Si", 0.8333, 0.8333, 0.4785], ["Si", 0.6667, 1.0, 0.4785], ["Si", 0.8333, 0.3333, 0.4785], ["Si", 0.0, 0.6667, 0.4785], ["Si", 0.0, 0.1667, 0.4785], ["C", 0.1667, 0.6667, 0.465], ["C", 0.3333, 0.0, 0.465], ["C", 0.1667, 0.1667, 0.465], ["C", 0.3333, 0.5, 0.465], ["C", 0.5, 0.8333, 0.465], ["C", 0.5, 0.3333, 0.465], ["C", 0.6667, 0.6667, 0.465], ["C", 0.8333, 0.0, 0.465], ["C", 0.6667, 0.1667, 0.465], ["C", 0.8333, 0.5, 0.465], ["C", 0.0, 0.8333, 0.465], ["C", 0.0, 0.3333, 0.465], ["Si", 0.1667, 0.6667, 0.4246], ["Si", 0.3333, 0.0, 0.4246], ["Si", 0.1667, 0.1667, 0.4246], ["Si", 0.3333, 0.5, 0.4246], ["Si", 0.5, 0.8333, 0.4246], ["Si", 0.5, 0.3333, 0.4246], ["Si", 0.6667, 0.6667, 0.4246], ["Si", 0.8333, 0.0, 0.4246], ["Si", 0.6667, 0.1667, 0.4246], ["Si", 0.8333, 0.5, 0.4246], ["Si", 0.0, 0.8333, 0.4246], ["Si", 0.0, 0.3333, 0.4246], ["C", 1.0, 0.5, 0.4113], ["C", 0.1667, 0.8333, 0.4113], ["C", 0.0, 0.0, 0.4113], ["C", 0.1667, 0.3333, 0.4113], ["C", 0.3333, 0.6667, 0.4113], ["C", 0.3333, 0.1667, 0.4113], ["C", 0.5, 0.5, 0.4113], ["C", 0.6667, 0.8333, 0.4113], ["C", 0.5, 1.0, 0.4113], ["C", 0.6667, 0.3333, 0.4113], ["C", 0.8333, 0.6667, 0.4113], ["C", 0.8333, 0.1667, 0.4113], ["Si", 1.0, 0.5, 0.3707], ["Si", 0.1667, 0.8333, 0.3707], ["Si", 0.0, 0.0, 0.3707], ["Si", 0.1667, 0.3333, 0.3707], ["Si", 0.3333, 0.6667, 0.3707], ["Si", 0.3333, 0.1667, 0.3707], ["Si", 0.5, 0.5, 0.3707], ["Si", 0.6667, 0.8333, 0.3707], ["Si", 0.5, 1.0, 0.3707], ["Si", 0.6667, 0.3333, 0.3707], ["Si", 0.8333, 0.6667, 0.3707], ["Si", 0.8333, 0.1667, 0.3707], ["C", 0.1667, 0.6667, 0.3573], ["C", 0.3333, 0.0, 0.3573], ["C", 0.1667, 0.1667, 0.3573], ["C", 0.3333, 0.5, 0.3573], ["C", 0.5, 0.8333, 0.3573], ["C", 0.5, 0.3333, 0.3573], ["C", 0.6667, 0.6667, 0.3573], ["C", 0.8333, 0.0, 0.3573], ["C", 0.6667, 0.1667, 0.3573], ["C", 0.8333, 0.5, 0.3573], ["C", 0.0, 0.8333, 0.3573], ["C", 0.0, 0.3333, 0.3573], ["H", 0.1667, 0.6667, 0.3344], ["H", 0.3333, 0.0, 0.3344], ["H", 0.1667, 0.1667, 0.3344], ["H", 0.3333, 0.5, 0.3344], ["H", 0.5, 0.8333, 0.3344], ["H", 0.5, 0.3333, 0.3344], ["H", 0.6667, 0.6667, 0.3344], ["H", 0.8333, 0.0, 0.3344], ["H", 0.6667, 0.1667, 0.3344], ["H", 0.8333, 0.5, 0.3344], ["H", 0.0, 0.8333, 0.3344], ["H", 0.0, 0.3333, 0.3344], ["Si", 0.9963, 0.5103, 0.0007], ["Si", 0.1716, 0.8378, 0.9997], ["Si", 0.0001, 0.003, 0.9989], ["Si", 0.1682, 0.3323, 0.0008], ["Si", 0.3236, 0.6619, 0.0003], ["Si", 0.3356, 0.168, 0.9984], ["Si", 0.4985, 0.5058, 0.9991], ["Si", 0.6691, 0.8391, 0.9988], ["Si", 0.5027, 0.9987, 0.9981], ["Si", 0.6648, 0.3349, 0.9988], ["Si", 0.8325, 0.6712, 0.0006], ["Si", 0.8391, 0.1776, 0.9998], ["C", 0.1651, 0.671, 0.0145], ["C", 0.3384, 0.0038, 0.0126], ["C", 0.1678, 0.1656, 0.013], ["C", 0.3322, 0.5004, 0.0138], ["C", 0.4976, 0.831, 0.0122], ["C", 0.4993, 0.337, 0.0123], ["C", 0.666, 0.6714, 0.0131], ["C", 0.8351, 0.0059, 0.0127], ["C", 0.6672, 0.1688, 0.0123], ["C", 0.8275, 0.5016, 0.0138], ["C", 0.0019, 0.8371, 0.0129], ["C", 0.0041, 0.342, 0.0134], ["Si", 0.1665, 0.6675, 0.0542], ["Si", 0.3346, 0.0008, 0.0533], ["Si", 0.1669, 0.166, 0.0536], ["Si", 0.3333, 0.5, 0.0539], ["Si", 0.4996, 0.833, 0.0532], ["Si", 0.4998, 0.334, 0.0532], ["Si", 0.6663, 0.6674, 0.0536], ["Si", 0.8336, 0.0009, 0.0534], ["Si", 0.6664, 0.1669, 0.0532], ["Si", 0.8319, 0.4999, 0.0539], ["Si", 0.0006, 0.8342, 0.0535], ["Si", 0.0008, 0.335, 0.0538], ["C", 0.1667, 0.5, 0.0672], ["C", 0.3333, 0.8333, 0.0672], ["C", 0.1667, 1.0, 0.0672], ["C", 0.3333, 0.3333, 0.0672], ["C", 0.5, 0.6667, 0.0672], ["C", 0.5, 0.1667, 0.0672], ["C", 0.6667, 0.5, 0.0672], ["C", 0.8333, 0.8333, 0.0672], ["C", 0.6667, 1.0, 0.0672], ["C", 0.8333, 0.3333, 0.0672], ["C", 0.0, 0.6667, 0.0672], ["C", 0.0, 0.1667, 0.0672], ["Si", 0.1667, 0.5, 0.1077], ["Si", 0.3333, 0.8333, 0.1077], ["Si", 0.1667, 1.0, 0.1077], ["Si", 0.3333, 0.3333, 0.1077], ["Si", 0.5, 0.6667, 0.1077], ["Si", 0.5, 0.1667, 0.1077], ["Si", 0.6667, 0.5, 0.1077], ["Si", 0.8333, 0.8333, 0.1077], ["Si", 0.6667, 1.0, 0.1077], ["Si", 0.8333, 0.3333, 0.1077], ["Si", 0.0, 0.6667, 0.1077], ["Si", 0.0, 0.1667, 0.1077], ["C", 0.1667, 0.6667, 0.1212], ["C", 0.3333, 0.0, 0.1212], ["C", 0.1667, 0.1667, 0.1212], ["C", 0.3333, 0.5, 0.1212], ["C", 0.5, 0.8333, 0.1212], ["C", 0.5, 0.3333, 0.1212], ["C", 0.6667, 0.6667, 0.1212], ["C", 0.8333, 0.0, 0.1212], ["C", 0.6667, 0.1667, 0.1212], ["C", 0.8333, 0.5, 0.1212], ["C", 0.0, 0.8333, 0.1212], ["C", 0.0, 0.3333, 0.1212], ["Si", 0.1667, 0.6667, 0.1616], ["Si", 0.3333, 0.0, 0.1616], ["Si", 0.1667, 0.1667, 0.1616], ["Si", 0.3333, 0.5, 0.1616], ["Si", 0.5, 0.8333, 0.1616], ["Si", 0.5, 0.3333, 0.1616], ["Si", 0.6667, 0.6667, 0.1616], ["Si", 0.8333, 0.0, 0.1616], ["Si", 0.6667, 0.1667, 0.1616], ["Si", 0.8333, 0.5, 0.1616], ["Si", 0.0, 0.8333, 0.1616], ["Si", 0.0, 0.3333, 0.1616], ["C", 1.0, 0.5, 0.1749], ["C", 0.1667, 0.8333, 0.1749], ["C", 0.0, 0.0, 0.1749], ["C", 0.1667, 0.3333, 0.1749], ["C", 0.3333, 0.6667, 0.1749], ["C", 0.3333, 0.1667, 0.1749], ["C", 0.5, 0.5, 0.1749], ["C", 0.6667, 0.8333, 0.1749], ["C", 0.5, 1.0, 0.1749], ["C", 0.6667, 0.3333, 0.1749], ["C", 0.8333, 0.6667, 0.1749], ["C", 0.8333, 0.1667, 0.1749], ["Si", 1.0, 0.5, 0.2154], ["Si", 0.1667, 0.8333, 0.2154], ["Si", 0.0, 0.0, 0.2154], ["Si", 0.1667, 0.3333, 0.2154], ["Si", 0.3333, 0.6667, 0.2154], ["Si", 0.3333, 0.1667, 0.2154], ["Si", 0.5, 0.5, 0.2154], ["Si", 0.6667, 0.8333, 0.2154], ["Si", 0.5, 1.0, 0.2154], ["Si", 0.6667, 0.3333, 0.2154], ["Si", 0.8333, 0.6667, 0.2154], ["Si", 0.8333, 0.1667, 0.2154], ["C", 0.1667, 0.6667, 0.2289], ["C", 0.3333, 0.0, 0.2289], ["C", 0.1667, 0.1667, 0.2289], ["C", 0.3333, 0.5, 0.2289], ["C", 0.5, 0.8333, 0.2289], ["C", 0.5, 0.3333, 0.2289], ["C", 0.6667, 0.6667, 0.2289], ["C", 0.8333, 0.0, 0.2289], ["C", 0.6667, 0.1667, 0.2289], ["C", 0.8333, 0.5, 0.2289], ["C", 0.0, 0.8333, 0.2289], ["C", 0.0, 0.3333, 0.2289], ["H", 0.1667, 0.6667, 0.2518], ["H", 0.3333, 0.0, 0.2518], ["H", 0.1667, 0.1667, 0.2518], ["H", 0.3333, 0.5, 0.2518], ["H", 0.5, 0.8333, 0.2518], ["H", 0.5, 0.3333, 0.2518], ["H", 0.6667, 0.6667, 0.2518], ["H", 0.8333, 0.0, 0.2518], ["H", 0.6667, 0.1667, 0.2518], ["H", 0.8333, 0.5, 0.2518], ["H", 0.0, 0.8333, 0.2518], ["H", 0.0, 0.3333, 0.2518], ["Y", 0.6587, 0.6996, 0.7316], ["O", 0.5246, 0.919, 0.7979], ["O", 0.3342, 0.1639, 0.6232], ["O", 0.165, 0.823, 0.622], ["Y", 0.0862, 0.4368, 0.9429], ["O", 0.2494, 0.2763, 0.8655], ["O", 0.5055, 0.5194, 0.6221], ["Y", 0.6543, 0.0241, 0.7569], ["O", 0.6002, 0.6411, 0.7801], ["O", 0.8308, 0.1879, 0.6217], ["O", 0.2333, 0.1469, 0.7336], ["O", 0.8553, 0.5732, 0.9067], ["Y", 0.7862, 0.6792, 0.8728], ["O", 0.7408, 0.4937, 0.6728], ["La", 0.0594, 0.038, 0.8567], ["O", 0.1664, 0.9709, 0.677], ["La", 0.3398, 0.0086, 0.7958], ["O", 0.5117, 0.7993, 0.7411], ["O", 0.7686, 0.4968, 0.8468], ["O", 0.3273, 0.3602, 0.6675], ["La", 0.4727, 0.7061, 0.9331], ["O", 0.3071, 0.035, 0.9029], ["O", 0.8266, 0.217, 0.737], ["Y", 0.8284, 0.8228, 0.7965], ["O", 0.6602, 0.689, 0.907], ["O", 0.2791, 0.4835, 0.9133], ["Y", 0.6652, 0.5136, 0.9369], ["O", 0.0057, 0.019, 0.9038], ["O", 0.6731, 0.8571, 0.6222], ["Y", 0.8586, 0.3967, 0.8838], ["O", 0.6769, 0.8513, 0.9636], ["Y", 0.0169, 0.3746, 0.7123], ["O", 0.5093, 0.6269, 0.6939], ["Y", 0.1346, 0.1436, 0.6524], ["O", 0.903, 0.7707, 0.721], ["O", 0.0442, 0.505, 0.6199], ["Y", 0.8459, 0.3951, 0.6431], ["O", 0.7977, 0.254, 0.6791], ["La", 0.4708, 0.2322, 0.8646], ["O", 0.9578, 0.2932, 0.9074], ["Y", 0.0182, 0.6888, 0.7508], ["O", 0.369, 0.9645, 0.8446], ["Y", 0.2499, 0.5041, 0.645], ["O", 0.922, 0.5161, 0.7212], ["La", 0.021, 0.7096, 0.6811], ["O", 0.8572, 0.6296, 0.7863], ["O", 0.4063, 0.6423, 0.831], ["Y", 0.3444, 0.3709, 0.7139], ["O", 0.2944, 0.6365, 0.9657], ["O", 0.9873, 0.5283, 0.9664], ["La", 0.9782, 0.025, 0.7209], ["O", 0.4543, 0.2387, 0.8125], ["O", 0.0648, 0.9197, 0.8086], ["Y", 0.339, 0.0369, 0.7153], ["O", 0.86, 0.2021, 0.965], ["O", 0.1791, 0.8426, 0.9648], ["O", 0.5767, 0.4509, 0.7354], ["O", 0.6555, 0.3321, 0.9632], ["Y", 0.6919, 0.3315, 0.7117], ["La", 0.7076, 0.718, 0.6543], ["La", 0.2504, 0.2469, 0.9248], ["O", 0.1437, 0.5674, 0.6788], ["O", 0.2015, 0.7959, 0.7204], ["O", 0.7892, 0.8586, 0.8419], ["O", 0.8064, 0.9273, 0.759], ["O", 0.7879, 0.925, 0.6829], ["O", 0.5256, 0.0153, 0.6207], ["La", 0.3746, 0.662, 0.7816], ["O", 0.4978, 0.5189, 0.9639], ["La", 0.5556, 0.8724, 0.8461], ["La", 0.0181, 0.6619, 0.8251], ["O", 0.0876, 0.5512, 0.8613], ["O", 0.1563, 0.3114, 0.6197], ["Y", 0.3426, 0.9735, 0.6463], ["O", 0.3415, 0.1672, 0.9631], ["Y", 0.266, 0.506, 0.868], ["O", 0.4827, 0.2118, 0.6868], ["O", 0.0313, 0.8068, 0.8671], ["La", 0.0169, 0.8257, 0.9352], ["La", 0.8384, 0.0485, 0.9316], ["O", 0.9973, 0.0036, 0.9632], ["O", 0.8421, 0.6561, 0.6228], ["Y", 0.5139, 0.3545, 0.6504], ["Y", 0.5043, 0.1468, 0.9342], ["O", 0.4928, 0.3361, 0.9104], ["O", 0.6517, 0.3245, 0.6192], ["O", 0.9915, 0.992, 0.6216], ["O", 0.5075, 0.1145, 0.7497], ["O", 0.3999, 0.7586, 0.8848], ["O", 0.181, 0.7209, 0.7861], ["O", 0.2468, 0.496, 0.7333], ["Y", 0.3607, 0.7167, 0.7051], ["Y", 0.2491, 0.8399, 0.8805], ["O", 0.0771, 0.2269, 0.6924], ["O", 0.5115, 0.9944, 0.9628], ["O", 0.4585, 0.9231, 0.68], ["O", 0.8308, 0.6782, 0.9655], ["Y", 0.6897, 0.0319, 0.6568], ["La", 0.6131, 0.4347, 0.785], ["O", 0.6413, 0.195, 0.8894], ["O", 0.3538, 0.6906, 0.6203], ["O", 0.1689, 0.3208, 0.9658]]}, "structure_after_r2scan": {"lattice_angstrom": [[9.228, 5.328, 0.0], [-9.228, 5.328, 0.0], [0.0, 0.0, 46.752]], "sites_fractional": [["Si", 0.0107, 0.5024, 0.5857], ["Si", 0.1634, 0.8289, 0.5876], ["Si", 0.9958, 0.9954, 0.587], ["Si", 0.1633, 0.3273, 0.585], ["Si", 0.3379, 0.6737, 0.586], ["Si", 0.3312, 0.1647, 0.5863], ["Si", 0.5, 0.5054, 0.5865], ["Si", 0.6684, 0.8386, 0.5868], ["Si", 0.507, 0.0026, 0.5857], ["Si", 0.6649, 0.3315, 0.5844], ["Si", 0.8375, 0.6656, 0.5884], ["Si", 0.8339, 0.1692, 0.5869], ["C", 0.1702, 0.6698, 0.5723], ["C", 0.3343, 0.9986, 0.5742], ["C", 0.1653, 0.1622, 0.5728], ["C", 0.3316, 0.5004, 0.5733], ["C", 0.5036, 0.836, 0.5722], ["C", 0.4978, 0.335, 0.5733], ["C", 0.6702, 0.6697, 0.5743], ["C", 0.834, 0.0026, 0.5732], ["C", 0.6688, 0.1681, 0.5718], ["C", 0.837, 0.4996, 0.5738], ["C", 0.9998, 0.8314, 0.5734], ["C", 0.0004, 0.3322, 0.5723], ["Si", 0.1672, 0.6674, 0.5323], ["Si", 0.333, 0.9993, 0.5329], ["Si", 0.1662, 0.1654, 0.5323], ["Si", 0.3329, 0.5001, 0.5326], ["Si", 0.5007, 0.8338, 0.5322], ["Si", 0.499, 0.3335, 0.5324], ["Si", 0.6678, 0.6676, 0.533], ["Si", 0.8333, 0.0006, 0.5327], ["Si", 0.6673, 0.1666, 0.532], ["Si", 0.8345, 0.5003, 0.5327], ["Si", 0.9997, 0.8326, 0.5329], ["Si", 0.9995, 0.3327, 0.5322], ["C", 0.1667, 0.5, 0.519], ["C", 0.3333, 0.8333, 0.519], ["C", 0.1667, 1.0, 0.519], ["C", 0.3333, 0.3333, 0.519], ["C", 0.5, 0.6667, 0.519], ["C", 0.5, 0.1667, 0.519], ["C", 0.6667, 0.5, 0.519], ["C", 0.8333, 0.8333, 0.519], ["C", 0.6667, 1.0, 0.519], ["C", 0.8333, 0.3333, 0.519], ["C", 0.0, 0.6667, 0.519], ["C", 0.0, 0.1667, 0.519], ["Si", 0.1667, 0.5, 0.4785], ["Si", 0.3333, 0.8333, 0.4785], ["Si", 0.1667, 1.0, 0.4785], ["Si", 0.3333, 0.3333, 0.4785], ["Si", 0.5, 0.6667, 0.4785], ["Si", 0.5, 0.1667, 0.4785], ["Si", 0.6667, 0.5, 0.4785], ["Si", 0.8333, 0.8333, 0.4785], ["Si", 0.6667, 1.0, 0.4785], ["Si", 0.8333, 0.3333, 0.4785], ["Si", 0.0, 0.6667, 0.4785], ["Si", 0.0, 0.1667, 0.4785], ["C", 0.1667, 0.6667, 0.465], ["C", 0.3333, 0.0, 0.465], ["C", 0.1667, 0.1667, 0.465], ["C", 0.3333, 0.5, 0.465], ["C", 0.5, 0.8333, 0.465], ["C", 0.5, 0.3333, 0.465], ["C", 0.6667, 0.6667, 0.465], ["C", 0.8333, 0.0, 0.465], ["C", 0.6667, 0.1667, 0.465], ["C", 0.8333, 0.5, 0.465], ["C", 0.0, 0.8333, 0.465], ["C", 0.0, 0.3333, 0.465], ["Si", 0.1667, 0.6667, 0.4246], ["Si", 0.3333, 0.0, 0.4246], ["Si", 0.1667, 0.1667, 0.4246], ["Si", 0.3333, 0.5, 0.4246], ["Si", 0.5, 0.8333, 0.4246], ["Si", 0.5, 0.3333, 0.4246], ["Si", 0.6667, 0.6667, 0.4246], ["Si", 0.8333, 0.0, 0.4246], ["Si", 0.6667, 0.1667, 0.4246], ["Si", 0.8333, 0.5, 0.4246], ["Si", 0.0, 0.8333, 0.4246], ["Si", 0.0, 0.3333, 0.4246], ["C", 1.0, 0.5, 0.4113], ["C", 0.1667, 0.8333, 0.4113], ["C", 0.0, 0.0, 0.4113], ["C", 0.1667, 0.3333, 0.4113], ["C", 0.3333, 0.6667, 0.4113], ["C", 0.3333, 0.1667, 0.4113], ["C", 0.5, 0.5, 0.4113], ["C", 0.6667, 0.8333, 0.4113], ["C", 0.5, 1.0, 0.4113], ["C", 0.6667, 0.3333, 0.4113], ["C", 0.8333, 0.6667, 0.4113], ["C", 0.8333, 0.1667, 0.4113], ["Si", 1.0, 0.5, 0.3707], ["Si", 0.1667, 0.8333, 0.3707], ["Si", 0.0, 0.0, 0.3707], ["Si", 0.1667, 0.3333, 0.3707], ["Si", 0.3333, 0.6667, 0.3707], ["Si", 0.3333, 0.1667, 0.3707], ["Si", 0.5, 0.5, 0.3707], ["Si", 0.6667, 0.8333, 0.3707], ["Si", 0.5, 1.0, 0.3707], ["Si", 0.6667, 0.3333, 0.3707], ["Si", 0.8333, 0.6667, 0.3707], ["Si", 0.8333, 0.1667, 0.3707], ["C", 0.1667, 0.6667, 0.3573], ["C", 0.3333, 0.0, 0.3573], ["C", 0.1667, 0.1667, 0.3573], ["C", 0.3333, 0.5, 0.3573], ["C", 0.5, 0.8333, 0.3573], ["C", 0.5, 0.3333, 0.3573], ["C", 0.6667, 0.6667, 0.3573], ["C", 0.8333, 0.0, 0.3573], ["C", 0.6667, 0.1667, 0.3573], ["C", 0.8333, 0.5, 0.3573], ["C", 0.0, 0.8333, 0.3573], ["C", 0.0, 0.3333, 0.3573], ["H", 0.1667, 0.6667, 0.3344], ["H", 0.3333, 0.0, 0.3344], ["H", 0.1667, 0.1667, 0.3344], ["H", 0.3333, 0.5, 0.3344], ["H", 0.5, 0.8333, 0.3344], ["H", 0.5, 0.3333, 0.3344], ["H", 0.6667, 0.6667, 0.3344], ["H", 0.8333, 0.0, 0.3344], ["H", 0.6667, 0.1667, 0.3344], ["H", 0.8333, 0.5, 0.3344], ["H", 0.0, 0.8333, 0.3344], ["H", 0.0, 0.3333, 0.3344], ["Si", 0.9949, 0.508, 0.0008], ["Si", 0.1702, 0.8353, 0.9998], ["Si", 0.9979, 0.9998, 0.9991], ["Si", 0.1672, 0.3292, 0.001], ["Si", 0.3216, 0.6588, 0.0003], ["Si", 0.3333, 0.1652, 0.9988], ["Si", 0.4966, 0.502, 0.9996], ["Si", 0.6649, 0.8343, 0.9991], ["Si", 0.5008, 0.9955, 0.9985], ["Si", 0.6625, 0.3301, 0.9991], ["Si", 0.8293, 0.6667, 0.0011], ["Si", 0.8372, 0.174, 1.0], ["C", 0.1638, 0.6687, 0.0144], ["C", 0.3367, 0.0014, 0.0127], ["C", 0.1658, 0.1626, 0.0132], ["C", 0.3308, 0.4977, 0.0139], ["C", 0.4951, 0.828, 0.0124], ["C", 0.4978, 0.3339, 0.0124], ["C", 0.664, 0.6682, 0.0134], ["C", 0.8326, 0.0024, 0.0125], ["C", 0.666, 0.1656, 0.0125], ["C", 0.8259, 0.4981, 0.0139], ["C", 0.9998, 0.8339, 0.0127], ["C", 0.0029, 0.3394, 0.0132], ["Si", 0.1663, 0.6672, 0.0542], ["Si", 0.3343, 0.0004, 0.0533], ["Si", 0.1666, 0.1654, 0.0537], ["Si", 0.3331, 0.4996, 0.054], ["Si", 0.4989, 0.8322, 0.0533], ["Si", 0.4996, 0.3334, 0.0533], ["Si", 0.6658, 0.6669, 0.0537], ["Si", 0.8331, 0.0002, 0.0534], ["Si", 0.6663, 0.1663, 0.0533], ["Si", 0.8315, 0.4991, 0.054], ["Si", 0.0002, 0.8337, 0.0535], ["Si", 0.0008, 0.3348, 0.0537], ["C", 0.1667, 0.5, 0.0672], ["C", 0.3333, 0.8333, 0.0672], ["C", 0.1667, 1.0, 0.0672], ["C", 0.3333, 0.3333, 0.0672], ["C", 0.5, 0.6667, 0.0672], ["C", 0.5, 0.1667, 0.0672], ["C", 0.6667, 0.5, 0.0672], ["C", 0.8333, 0.8333, 0.0672], ["C", 0.6667, 1.0, 0.0672], ["C", 0.8333, 0.3333, 0.0672], ["C", 0.0, 0.6667, 0.0672], ["C", 0.0, 0.1667, 0.0672], ["Si", 0.1667, 0.5, 0.1077], ["Si", 0.3333, 0.8333, 0.1077], ["Si", 0.1667, 1.0, 0.1077], ["Si", 0.3333, 0.3333, 0.1077], ["Si", 0.5, 0.6667, 0.1077], ["Si", 0.5, 0.1667, 0.1077], ["Si", 0.6667, 0.5, 0.1077], ["Si", 0.8333, 0.8333, 0.1077], ["Si", 0.6667, 1.0, 0.1077], ["Si", 0.8333, 0.3333, 0.1077], ["Si", 0.0, 0.6667, 0.1077], ["Si", 0.0, 0.1667, 0.1077], ["C", 0.1667, 0.6667, 0.1212], ["C", 0.3333, 0.0, 0.1212], ["C", 0.1667, 0.1667, 0.1212], ["C", 0.3333, 0.5, 0.1212], ["C", 0.5, 0.8333, 0.1212], ["C", 0.5, 0.3333, 0.1212], ["C", 0.6667, 0.6667, 0.1212], ["C", 0.8333, 0.0, 0.1212], ["C", 0.6667, 0.1667, 0.1212], ["C", 0.8333, 0.5, 0.1212], ["C", 0.0, 0.8333, 0.1212], ["C", 0.0, 0.3333, 0.1212], ["Si", 0.1667, 0.6667, 0.1616], ["Si", 0.3333, 0.0, 0.1616], ["Si", 0.1667, 0.1667, 0.1616], ["Si", 0.3333, 0.5, 0.1616], ["Si", 0.5, 0.8333, 0.1616], ["Si", 0.5, 0.3333, 0.1616], ["Si", 0.6667, 0.6667, 0.1616], ["Si", 0.8333, 0.0, 0.1616], ["Si", 0.6667, 0.1667, 0.1616], ["Si", 0.8333, 0.5, 0.1616], ["Si", 0.0, 0.8333, 0.1616], ["Si", 0.0, 0.3333, 0.1616], ["C", 1.0, 0.5, 0.1749], ["C", 0.1667, 0.8333, 0.1749], ["C", 0.0, 0.0, 0.1749], ["C", 0.1667, 0.3333, 0.1749], ["C", 0.3333, 0.6667, 0.1749], ["C", 0.3333, 0.1667, 0.1749], ["C", 0.5, 0.5, 0.1749], ["C", 0.6667, 0.8333, 0.1749], ["C", 0.5, 1.0, 0.1749], ["C", 0.6667, 0.3333, 0.1749], ["C", 0.8333, 0.6667, 0.1749], ["C", 0.8333, 0.1667, 0.1749], ["Si", 1.0, 0.5, 0.2154], ["Si", 0.1667, 0.8333, 0.2154], ["Si", 0.0, 0.0, 0.2154], ["Si", 0.1667, 0.3333, 0.2154], ["Si", 0.3333, 0.6667, 0.2154], ["Si", 0.3333, 0.1667, 0.2154], ["Si", 0.5, 0.5, 0.2154], ["Si", 0.6667, 0.8333, 0.2154], ["Si", 0.5, 1.0, 0.2154], ["Si", 0.6667, 0.3333, 0.2154], ["Si", 0.8333, 0.6667, 0.2154], ["Si", 0.8333, 0.1667, 0.2154], ["C", 0.1667, 0.6667, 0.2289], ["C", 0.3333, 0.0, 0.2289], ["C", 0.1667, 0.1667, 0.2289], ["C", 0.3333, 0.5, 0.2289], ["C", 0.5, 0.8333, 0.2289], ["C", 0.5, 0.3333, 0.2289], ["C", 0.6667, 0.6667, 0.2289], ["C", 0.8333, 0.0, 0.2289], ["C", 0.6667, 0.1667, 0.2289], ["C", 0.8333, 0.5, 0.2289], ["C", 0.0, 0.8333, 0.2289], ["C", 0.0, 0.3333, 0.2289], ["H", 0.1667, 0.6667, 0.2518], ["H", 0.3333, 0.0, 0.2518], ["H", 0.1667, 0.1667, 0.2518], ["H", 0.3333, 0.5, 0.2518], ["H", 0.5, 0.8333, 0.2518], ["H", 0.5, 0.3333, 0.2518], ["H", 0.6667, 0.6667, 0.2518], ["H", 0.8333, 0.0, 0.2518], ["H", 0.6667, 0.1667, 0.2518], ["H", 0.8333, 0.5, 0.2518], ["H", 0.0, 0.8333, 0.2518], ["H", 0.0, 0.3333, 0.2518], ["Y", 0.6368, 0.6759, 0.7296], ["O", 0.5086, 0.9007, 0.7962], ["O", 0.328, 0.1604, 0.6226], ["O", 0.16, 0.8213, 0.6229], ["Y", 0.0716, 0.4193, 0.9437], ["O", 0.233, 0.2547, 0.8645], ["O", 0.4988, 0.5157, 0.622], ["Y", 0.6452, 0.0004, 0.7556], ["O", 0.573, 0.604, 0.7787], ["O", 0.8274, 0.1795, 0.6224], ["O", 0.2245, 0.1259, 0.734], ["O", 0.8509, 0.5571, 0.9075], ["Y", 0.7744, 0.6577, 0.874], ["O", 0.7288, 0.4777, 0.6722], ["La", 0.0438, 0.0154, 0.8566], ["O", 0.158, 0.961, 0.6762], ["La", 0.314, 0.9776, 0.7961], ["O", 0.4926, 0.7801, 0.7405], ["O", 0.7236, 0.4558, 0.8514], ["O", 0.3198, 0.3494, 0.6673], ["La", 0.4627, 0.685, 0.933], ["O", 0.2945, 0.0241, 0.9032], ["O", 0.8585, 0.1586, 0.7394], ["Y", 0.8016, 0.7834, 0.7966], ["O", 0.6567, 0.6764, 0.908], ["O", 0.2625, 0.4651, 0.9127], ["Y", 0.6596, 0.5003, 0.9378], ["O", 0.9879, 0.9947, 0.9027], ["O", 0.6686, 0.852, 0.6222], ["Y", 0.8409, 0.3731, 0.8846], ["O", 0.667, 0.8406, 0.9638], ["Y", 0.9939, 0.3474, 0.7134], ["O", 0.4859, 0.6153, 0.6918], ["Y", 0.1276, 0.1383, 0.6518], ["O", 0.8792, 0.7394, 0.7182], ["O", 0.0348, 0.5035, 0.6207], ["Y", 0.8418, 0.3768, 0.6442], ["O", 0.7874, 0.2371, 0.6815], ["La", 0.472, 0.2318, 0.8638], ["O", 0.947, 0.2746, 0.9076], ["Y", 0.9937, 0.6636, 0.7487], ["O", 0.3423, 0.9352, 0.8433], ["Y", 0.249, 0.5019, 0.6453], ["O", 0.8797, 0.4585, 0.73], ["La", 0.0198, 0.7137, 0.6735], ["O", 0.8355, 0.5956, 0.787], ["O", 0.3754, 0.6134, 0.8303], ["Y", 0.3151, 0.3468, 0.7133], ["O", 0.2904, 0.6299, 0.9658], ["O", 0.985, 0.5243, 0.9664], ["La", 0.9595, 0.006, 0.7218], ["O", 0.4438, 0.2121, 0.81], ["O", 0.045, 0.8878, 0.8073], ["Y", 0.3299, 0.0201, 0.7139], ["O", 0.859, 0.197, 0.965], ["O", 0.1779, 0.8407, 0.9649], ["O", 0.548, 0.4284, 0.7315], ["O", 0.6503, 0.3219, 0.9635], ["Y", 0.6653, 0.3196, 0.709], ["La", 0.6923, 0.706, 0.6537], ["La", 0.2388, 0.2308, 0.925], ["O", 0.1209, 0.5478, 0.6789], ["O", 0.1833, 0.7806, 0.72], ["O", 0.7663, 0.829, 0.8413], ["O", 0.7792, 0.8818, 0.7588], ["O", 0.7721, 0.9092, 0.6833], ["O", 0.5246, 0.0116, 0.6208], ["La", 0.3552, 0.6356, 0.7802], ["O", 0.4955, 0.5125, 0.9642], ["La", 0.5295, 0.8409, 0.8448], ["La", 0.0065, 0.6371, 0.8242], ["O", 0.0501, 0.4983, 0.8574], ["O", 0.1533, 0.311, 0.6201], ["Y", 0.345, 0.9772, 0.6457], ["O", 0.3373, 0.1629, 0.9633], ["Y", 0.2382, 0.4735, 0.8675], ["O", 0.4654, 0.1843, 0.6817], ["O", 0.0211, 0.7821, 0.8661], ["La", 0.0077, 0.8127, 0.9367], ["La", 0.8253, 0.0334, 0.9326], ["O", 0.9937, 0.9982, 0.9632], ["O", 0.8411, 0.6585, 0.6237], ["Y", 0.5048, 0.3465, 0.6484], ["Y", 0.4937, 0.1351, 0.9346], ["O", 0.4846, 0.3265, 0.9102], ["O", 0.6534, 0.3219, 0.6194], ["O", 0.9866, 0.9883, 0.6216], ["O", 0.5276, 0.1227, 0.7442], ["O", 0.3832, 0.7422, 0.8849], ["O", 0.162, 0.6959, 0.785], ["O", 0.2304, 0.4795, 0.7341], ["Y", 0.3378, 0.6984, 0.705], ["Y", 0.2394, 0.8314, 0.8817], ["O", 0.0731, 0.2133, 0.6933], ["O", 0.5097, 0.991, 0.9632], ["O", 0.4383, 0.9045, 0.6802], ["O", 0.8225, 0.6682, 0.966], ["Y", 0.6792, 0.0174, 0.6563], ["La", 0.5915, 0.3967, 0.7801], ["O", 0.6247, 0.1723, 0.8898], ["O", 0.3485, 0.687, 0.6206], ["O", 0.167, 0.3145, 0.9659]]}, "definitions": "The barrier for holes is the channel's valence edge less the insulator's, and that for electrons is the insulator's conduction edge less the channel's. By our own rule, the glass's valence edge passes over one filled level for every 20 anions, which in oxides usually puts it 0.2 to 0.7 eV under the highest, and with nitrogen can put it further. Its conduction edge passes over up to as many empty levels that are spread over fewer than ten atoms.", "run_times": ["r²SCAN and HSE06 on the channel's crystal (8 atoms): 8 s on 16 vCPUs (Intel Xeon).", "melt, quench and vibrations of the glass with PET-MAD, 6 runs (95 atoms): 1,734 to 2,114 s each on 4 vCPUs (AMD EPYC).", "r²SCAN relaxation of the glass in the DFT code, 6 runs (95 atoms): 116 to 530 s each on 16 vCPUs (AMD EPYC, Intel Xeon).", "levels of the glass in the DFT code, once with HSE06 and twice with dielectric-dependent PBE0, 6 runs (95 atoms): 254 to 1,457 s each on 16 vCPUs (AMD EPYC, Intel Xeon).", "melt and quench of the insulator on the channel with PET-MAD, 10 runs (270 atoms): 1,200 to 3,669 s each on 16 vCPUs (AMD EPYC).", "r²SCAN relaxation of the stack in the DFT code, 10 runs (366 atoms): 205 to 463 s each on 16 vCPUs (AMD EPYC, Intel Xeon)."]}